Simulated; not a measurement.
{"formula": "AgCuAl2Te4", "space_group": "I-42m", "property": "point defect", "of": {"defect": "Te vacancy"}, "method": {"name": "r²SCAN+rVV10 supercell at one k-point, searched from several starting structures in PBEsol, corrected for its size, and set against HSE06's band edges", "program": "VASP 6.6.1, with our DFT code for the band edges and the permittivity, and pydefect 0.10.1 for the correction", "known_error": "Seven anion vacancies' levels were 0.6 eV from measured ones on average; formation energies were 0.5 eV off for Schottky and Frenkel pairs, nearly all in halides, and a like calculation of neutral oxygen vacancies was 0.8 eV off."}, "notes": ["Charges from +2 to −4 were calculated, in a supercell of 48 atoms whose images lie 11.4 Å apart. There, at one mean-value k-point, away from Γ, VASP relaxed 22 defect structures with PBEsol, and then, with r²SCAN+rVV10, the best at each charge that the defect held. A relaxation stops, often at its first step in the second functional, once it is predicted to gain under 4 meV more in the first or 8 meV in the second, and that gain is counted. One that runs out of steps may have up to 50 meV left. The size correction (after Kumagai and Oba) uses a static permittivity of 9.5 to 10.0 by axis.", "The remaining notes are on the crystal's structure and ground state.", "r²SCAN+rVV10 puts Cu's and Ag's filled d levels too high, so such a compound's gap is typically 0.6 to 1.1 eV too narrow, and can close.", "With spin–orbit coupling a gap in r²SCAN+rVV10 is usually too narrow, so it needn't be nearer the real one than the gap without."], "caution": "Some of these results are doubtful; see the notes after them.", "structure": {"cell": {"a": 6.072, "c": 12.382}, "sites": [["Ag", "2a", 0, 0, 0], ["Cu", "2b", 0, 0, 0.5], ["Al", "4d", 0, 0.5, 0.25], ["Te", "8i", 0.2368, 0.2368, 0.3747]], "relaxed_in": "r²SCAN+rVV10", "starting_structure": "a calculated one from the Alexandria database"}, "values": {"host_band_gap_eV": 1.49, "stable_charges": null, "transition_levels": [{"charges": "0/-1", "above_valence_band_eV": null, "below_conduction_band_eV": null}], "formation_energy_with_fermi_level_at_valence_band_top_eV": {"+2": 2.37, "+1": 3.04, "0": 2.14, "-1": null, "-2": 4.76, "-3": 6.72}, "formation_energy_with_fermi_level_in_mid_gap_eV": 2.14, "growth_for_these_energies": {"favours_the_defect": "most", "chemical_potentials_from_elements_at_0_K_eV": {"Te": -0.45}, "in_equilibrium_with": ["the phases into which the crystal would decompose, in its place", "solid CuAlTe₂ from the Materials Project", "solid Cu₃Al from the Materials Project", "solid CuAl₅Te₈ (structure by analogy)"]}, "opposite_growth": {"chemical_potentials_from_elements_at_0_K_eV": {"Te": 0.0}, "in_equilibrium_with": ["the phases into which the crystal would decompose, in its place", "elemental Te"], "adds_to_formation_energy_eV": 0.45}, "unpaired_electrons": {"0": 0, "-1": 1}}, "ground_state": {"method": "r²SCAN+rVV10", "program": "our DFT code", "energy_above_hull_meV_per_atom": 22, "magnetic_order": "none"}, "notes_on_the_results": {"notes": ["Aligned by the mean electrostatic potential, HSE06's valence-band top lies 0.41 eV below r²SCAN+rVV10's, and its conduction-band bottom 0.06 eV above r²SCAN+rVV10's, whose gap is 1.02 eV with the supercell's settings. These values leave out spin–orbit coupling, which narrows the ground state's gap by 0.17 eV. Unless it is said below, a deep level stays put while those edges move, so its depth changes by that edge's shift.", "No positive state was found to be stable in the gap (though the crossing (+2/0) lies only 0.12 eV inside the valence band).", "At a charge of 0, one Ag atom nearby moves 3.8 Å, into the empty site, and then has 2 Al at 2.58 Å, 1 Cu at 2.70 Å and 1 Te at 2.93 Å. At a charge of −1, with one unpaired electron and 69% of the atoms' spin on two Al, one Ag, one Cu and three Te, one Ag atom nearby moves 1.8 Å towards the site, and then has 1 Cu at 2.56 Å, 2 Al at 2.60 to 2.69 Å and 1 Te at 2.98 Å.", "At a charge of −2 it or the atoms near it can rearrange, but the best such structure that was found misses being stable by 0.21 eV where it comes nearest: one Al atom nearby moves 1.5 Å towards the site, and then has 1 Cu at 2.56 Å, 1 Ag at 2.64 Å, 1 Al at 2.64 Å and 2 Te at 2.99 Å.", "These energies put the crystal 22 meV per atom above its competing phases of other formulas, which is within the functional's error, so it is taken as level with them, which narrows the chemical potentials' range or fixes them.", "The following capture's numbers are only for information, and aren't settled, since the energy of one of its two charges isn't. At a charge of −1 the defect can capture a hole from the valence-band top, which frees 0.92 eV. The atoms then rearrange, by 29.3 amu^½ Å in mass-weighted distance, and give 0.26 eV to phonons, so the emission peaks at 0.66 eV. Of that relaxation, 0.03 eV is the correction for the cell's size, mostly for the ions' polarisation beyond it. The motion and its forces are only those within the cell. An atom moves by 1.5 Å or more, so that distance is too long if a like site lies nearer. By the forces that set off that motion, the phonons' mean energy is 15 meV, and so the Huang–Rhys factor is 17. That makes the band 0.15 eV wide at half its height in the cold, and 0.28 eV at 300 K. The two states' parabolas cross 0.42 eV up, which is the classical barrier to capture without light. Any error in HSE06's gap passes into these energies.", "A separate search, for the crystal's doping limits, found this defect lower, with a formation energy at the valence-band top of 2.87 eV at a charge of −1. So which charges are stable isn't settled, nor is any level or energy that this undercuts.", "These numbers aren't settled, and are only for information. The charges that came out stable are 0 and −1. With the Fermi level at the valence-band top, the formation energy came out at 3.06 eV at a charge of −1. Counted from the valence-band top, the runs put the level (0/−1) at 0.92 eV.", "With the Fermi level at the valence-band top, the formation energy is 9.43 eV at a charge of −4. By these runs that charge is never stable, and in a larger cell the defect may not keep it.", "At a charge of −3, where it isn't stable, the last carriers may be the band's own, which only so small a cell holds near the defect. The size correction reaches 2.0 eV, so the energy at a charge of −3 is less sure. At a charge of 0 it has in effect become Ag on Te's site beside a vacancy of Ag. No barrier to that change was calculated, so a plain vacancy may persist, with other levels. Only the nearest neighbours are listed, so longer bonds may be left out."]}, "run_times": {"this_property": ["Our DFT code, r²SCAN single point, 2 runs (8 atoms): 7 s (36 k-points) and 14 s (200 k-points) on 4 vCPUs (AMD EPYC).", "Our DFT code, r²SCAN single point with band energies, 2 runs (8 atoms, 36 k-points): 10 s (bands at 14 k-points) and 15 s (bands at 49 k-points) on 4 vCPUs (AMD EPYC).", "Our DFT code, HSE06 single point with band energies (8 atoms, 75 k-points, bands at 3 k-points): 83 s on 16 vCPUs (AMD EPYC).", "Our DFT code, r²SCAN single point with band energies (8 atoms, 75 k-points, bands at 4 k-points): 8 s on 4 vCPUs (AMD EPYC).", "Our DFT code, r²SCAN DFPT Γ-point phonons, permittivity and Born charges with their ground state (8 atoms, 5×5×5 k-mesh, 9×9×9 k-mesh for the density and further k-points of its own for the field's response): 2.0 min on 16 vCPUs (AMD EPYC).", "pydefect, finite-size charge corrections, 25 runs: 2 to 3 s each on 4 vCPUs (AMD EPYC), summing to 51 s.", "Its runs, timed or not, include those on the perfect crystal, and any on an element, but not those behind its hull of competing phases."]}}